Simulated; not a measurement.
{"formula": "La3RhGa", "space_group": "C2/m", "property": "Bader charges", "method": {"name": "r²SCAN, with Bader's analysis of the density", "program": "our DFT code", "known_error": "In our tests on over 100 crystals, our DFT code's and VASP's mean charges of an element differed by 0.01 e in the median, and by about 0.3 e at most, in perchlorates, where our DFT code's match a calculation with all the electrons."}, "notes": ["Sites are numbered by element in the order of the structure's list, and are given only where an element's atoms differ by 0.05 e or more.", "A Bader charge is not an oxidation state: in a salt it's usually smaller, and in an alloy it also counts how the atoms share the space.", "Our own script averages the atoms' charges, and gives any maximum of the density on a bond between two like atoms of a non-metal or metalloid to those atoms.", "Electrons between the atoms, as in an electride, count as an atom's unless the density has a maximum there."], "structure": {"cell": {"a": 11.75, "b": 5.473, "c": 9.496, "beta": 111.98}, "sites": [["La", "4i", 0.1232, 0, 0.413], ["La", "4i", 0.3466, 0, 0.8643], ["La", "4i", 0.3747, 0, 0.2297], ["Rh", "4i", 0.3948, 0, 0.5575], ["Ga", "4i", 0.0867, 0, 0.9443]], "relaxed_in": "r²SCAN", "starting_structure": "a calculated one from the Alexandria database"}, "values": {"mean_charges_e": {"La": 1.0, "Rh": -1.62, "Ga": -1.38}, "charges_of_unlike_sites_e": {"La1": 1.13, "La2": 0.89, "La3": 0.98}, "mean_basin_volumes_Å3": {"La": 27.1, "Rh": 28.4, "Ga": 31.8}}, "ground_state": {"method": "r²SCAN", "program": "our DFT code", "energy_above_hull_meV_per_atom": 62, "magnetic_order": "none"}, "run_times": {"this_property": ["Our DFT code, r²SCAN single point with Bader charges (10 atoms, 384 k-points): 21 s on 16 vCPUs (AMD EPYC)."]}}